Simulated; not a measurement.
{"formula": "ScSiSe3", "space_group": "R-3", "property": "surface energy and band edges", "of": {"face": "(0 0 0 1)", "termination": "3 Se, with Si at 0.59 Å beneath it as cut"}, "method": {"name": "r²SCAN+rVV10 on a slab, with HSE06 for the band edges that are marked so", "program": "dft", "known_error": "In our tests on ten faces, ionisation energies were on average 0.4 eV off in HSE06 and 0.8 in r²SCAN, and up to 1.1 and 1.7 too low (MgO), and seven faces' affinities 0.3 and 0.4 eV off on average, and up to 0.9 and 1.2; the surface energy is untested."}, "notes": ["Layers, chains or molecules can stay where the learned potential left them, with forces under the limit, so the outer atoms' moves are unsure.", "The cut breaks no bond between nearest neighbours.", "The slab is bare and stoichiometric. A learned potential (PET-OMat) chose its cut and starting positions, from which r²SCAN+rVV10 relaxed it, with its middle held. A reconstruction may have been missed.", "The remaining notes are on the crystal's structure and ground state.", "The gap in r²SCAN+rVV10 is typically 20 to 30% too narrow, by our tests."], "values": {"surface_energy_J_per_m2": 0.14, "cleavage_energy_meV_per_A2": 18.0, "ionisation_energy_eV": 6.38, "electron_affinity_eV": 4.91, "ionisation_energy_hse06_eV": 6.66, "electron_affinity_hse06_eV": 4.63, "gap_at_face_eV": 1.46, "tensile_surface_stress_averaged_over_directions_N_per_m": 0.0, "outer_atoms_move_out_from_slab_middle_A": {"Se": 0.01}}, "structure": {"cell": {"a": 6.492, "c": 19.977}, "sites": [["Sc", "6c", 0, 0, 0.1664], ["Si", "6c", 0, 0, 0.4437], ["Se", "18f", -0.0004, 0.34, 0.5857]], "relaxed_in": "r²SCAN+rVV10", "starting_structure": "a guess, made by putting other elements into another crystal's structure, and relaxing or resizing it with learned potentials", "slab": {"atoms": 30, "thickness_A": 20.0, "surface_cell": {"a": 6.49, "b": 6.49, "gamma": 120.0}}}, "ground_state": {"method": "r²SCAN+rVV10", "program": "dft", "energy_above_hull_meV_per_atom": 0, "magnetic_order": "none"}, "run_times": {"this_property": ["The learned potential PET-OMat, first guess at the structure, which DFT may not use (10 atoms): 14 s on 4 vCPUs (AMD EPYC).", "The learned potential PET-OMat, screening and relaxations of candidate slabs (at most 128 atoms, 14 faces): 5.3 min on 16 vCPUs (AMD EPYC).", "r²SCAN+rVV10 relaxation in a fixed cell, 2 runs (9 k-points, cell with vacuum): 8 s (20 atoms, 4 steps) and 8 s (30 atoms, 2 steps) on 16 vCPUs (AMD EPYC).", "r²SCAN+rVV10 single point, 3 runs: from 10 s (10 atoms, 4×4×4 k-mesh) to 16 s (20 atoms, 16 k-points, cell with vacuum) on 4 vCPUs (AMD EPYC), summing to 38 s.", "r²SCAN+rVV10 single point (30 atoms, 16 k-points, cell with vacuum): 9 s on 16 vCPUs (AMD EPYC).", "r²SCAN+rVV10 single point with band energies (30 atoms, 16 k-points, bands at 8 k-points, cell with vacuum): 12 s on 16 vCPUs (AMD EPYC).", "r²SCAN+rVV10 single point with band energies, 2 runs (10 atoms, bands at 1 k-point): 7 s (32 k-points) and 9 s (81 k-points) on 4 vCPUs (AMD EPYC).", "HSE06 single point with band energies (10 atoms, 81 k-points, bands at 3 k-points): 28 s on 16 vCPUs (AMD EPYC).", "HSE06 single point (20 atoms, 4 k-points, cell with vacuum): 61 s on 16 vCPUs (AMD EPYC).", "Together these used 2.0 vCPU-hours."]}}